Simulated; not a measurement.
{"formula": "Y2Ti2O5S2", "space_group": "I4/mmm", "property": "refractive index and optical absorption", "method": {"name": "r²SCAN by independent particles, moved to HSE06's gap, without excitons, local fields, phonons or spin–orbit coupling", "program": "dft", "known_error": "In our tests on 54 crystals with direct gaps over 1.2 eV, it missed the refractive index measured below the gap by 3% on average, while Abbe numbers were about a quarter too high, and absorption near the edge was often only half the measured."}, "notes": ["The onsets share the error of HSE06's gap. In our tests on 150 semiconductors to which it gave 1 to 4 eV, HSE06 missed the measured gap by 0.3 eV on average, and was up to about 1 eV too narrow in ionic ones.", "The remaining notes are on the crystal's structure and ground state.", "The gap in r²SCAN is typically 20 to 30% too narrow, by our tests."], "caution": "Some of these results are doubtful; see the notes after them.", "structure": {"cell": {"a": 3.77, "c": 22.965}, "sites": [["Y", "4e", 0, 0, 0.3339], ["Ti", "4e", 0, 0, 0.0783], ["O", "2a", 0, 0, 0], ["O", "8g", 0, 0.5, 0.0991], ["S", "4e", 0, 0, 0.2047]], "relaxed_in": "r²SCAN", "starting_structure": "a calculated one from the Materials Project"}, "values": {"refractive_index_at_long_wavelengths": 2.38, "electronic_permittivity": 5.65, "refractive_index_at_589_nm": 2.5, "refractive_index_at_589_nm_by_polarisation": {"across c": 2.48, "along c": 2.54}, "birefringence_at_long_wavelengths": 0.041, "birefringence_at_589_nm": 0.059, "abbe_number": null, "onset_of_direct_absorption_at_1_per_μm_eV": 2.8, "onset_above_band_gap_eV": 0.84, "onset_of_direct_absorption_at_10_per_μm_eV": 3.6, "direct_absorption_at_589_nm_per_μm": 0.03, "efficiency_of_an_ideal_solar_cell_0.5_μm_thick_by_direct_absorption_percent": 5.6}, "ground_state": {"method": "r²SCAN", "program": "dft", "energy_above_hull_meV_per_atom": 0, "magnetic_order": "none"}, "notes_on_the_results": {"notes": ["Every transition is moved up by 0.82 eV, which makes the least direct gap 1.96 eV, as in HSE06. That is also its band gap.", "The transition across r²SCAN's least direct gap, at Γ, is forbidden or nearly so: its Kane energy 2|p|²/m is under 0.01 eV. The first transition at that point whose mean Kane energy is 1 eV or more lies 2.17 eV higher.", "Direct absorption that is under 1 per μm, but can still matter in a thick piece, begins at the least direct gap of 1.96 eV.", "The polarisations' onsets lie close together: their spread, from where one reaches 1 per μm to where all do, is 0.03 eV.", "Up to 9 eV, the mean ε₂, smoothed, has peaks of 8.2 at 6.7 eV and 7.5 at 7.7 eV.", "Light of 589 nm lies above the direct gap, so the index there is the real part of a complex one, which we haven't tested and which can change fast with the wavelength. The mean index rises by 0.1121 from 656 to 486 nm, for an Abbe number of 13.4, which doesn't count, since the crystal absorbs at or near those wavelengths.", "Sunlight (AM1.5G) offers 15.4 mA/cm² above the band gap of 1.96 eV, of which a film 500 nm thick on a mirror, with no reflection at its front, absorbs 3.7. With only the radiative loss of a perfect absorber with that gap, a film's efficiency would be 5.6%."]}, "run_times": {"this_property": ["HSE06 single point with band energies (11 atoms, 147 k-points, bands at 1 k-point): 23 s on 16 vCPUs (AMD EPYC).", "r²SCAN single point with independent-particle optics, 2 runs (11 atoms, 128 k-points): 10 s (1 k-point for the optics, 35 empty bands) and 1.8 min (55 empty bands) on 4 vCPUs (AMD EPYC).", "Together these used 14 vCPU-minutes."]}}